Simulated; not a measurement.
{"formula": "RbBi2", "space_group": "Fd-3m", "property": "relaxed structure and ground state", "method": {"name": "rev-vdW-DF2", "program": "VASP 6.6.1", "in_general": "The crystal is relaxed with density functional theory in VASP, a plane-wave PAW code, using rev-vdW-DF2, a nonlocal van der Waals functional, with spin. DFT starts from a learned potential's guess (PET-MAD or PET-OMat) where that lies near the starting structure, and from the starting structure too where the guess goes far. A few collinear magnetic orders are tried wherever a moment survives, and the relaxation keeps the starting symmetry unless such an order lowers it. All this is at 0 K, for perfectly ordered crystals, without zero-point energy, spin–orbit coupling or a Hubbard U. VASP gives the energies, forces and stresses, and our own optimiser moves the atoms and the cell, with the stress corrected for the finite cutoff."}, "structure": {"origin_choice": 2, "cell": {"a": 9.601}, "sites": [["Rb", "8a", 0.125, 0.125, 0.125], ["Bi", "16d", 0.5, 0.5, 0.5]], "relaxed_in": "rev-vdW-DF2", "starting_structure": "a calculated one from the Materials Project", "before_relaxation": {"space_group": "Fd-3m", "origin_choice": 2, "cell": {"a": 9.603}, "sites": [["Rb", "8a", 0.125, 0.125, 0.125], ["Bi", "16d", 0.5, 0.5, 0.5]]}}, "values": {"volume_Å3_per_atom": 36.87, "density_g_per_cm3": 7.56, "formation_energy_eV_per_atom": -0.345, "band_gap_eV": 0.0, "magnetic_order": "none"}, "notes_on_the_results": {"notes": ["Relaxed RbBi₂: space group Fd-3m, 6 atoms in the primitive cell, 36.87 Å³ per atom, 7.56 g/cm³", "Neighbours: Rb has 12 Bi at 3.98 Å and 4 Rb at 4.16 Å. Bi has 6 Bi at 3.39 Å and 6 Rb at 3.98 Å.", "Formation energy: −0.345 eV per atom, from bcc Rb (space group Im-3m) and rhombohedral Bi (space group R-3m).", "The final k-mesh (8×8×8) was chosen by PBEsol single points in another DFT code, our DFT code, as the coarsest of those tried that came within 3 meV per atom and 0.03 GPa of a run with 27,000 points. A metal's energy can swing from one mesh to the next, so the next finer ones needn't come as near.", "Magnetism: no moments survive from a start with parallel spins.", "Band gap (rev-vdW-DF2): none, so it is a metal. The density of states at the Fermi level, averaged over about 0.1 eV, is 0.43 per eV per atom. It comes from the bands on a denser k-mesh, of about 3,000 points, which leaves it uncertain by about 5%."]}, "run_times": {"this_calculation": ["The learned potential PET-OMat, finite-difference Hessian to precondition DFT's relaxation, 2 runs (6 atoms): 8 to 9 s each on 4 vCPUs (AMD EPYC).", "Our DFT code, PBEsol single point, 5 runs (6 atoms): from 5 s (7×7×7 k-mesh) to 5.3 min (30×30×30 k-mesh) on 4 vCPUs (Intel Xeon), summing to 6.0 min."]}}